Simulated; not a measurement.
{"formula": "LaCo6Sn4", "space_group": "P-6m2", "property": "relaxed structure and formation energy", "method": {"name": "r²SCAN", "program": "dft", "known_error": "On magnetic metals in our tests, it missed measured formation enthalpies by 0.08 eV per atom and volumes by 2% on average. Its competing phases and elements may have used any of our builds. Put on one zero, their energies agreed within 0.13 meV per atom in nine of ten, but about one magnetic run in fifty ended in another state."}, "notes": ["A learned potential took the relaxation's first steps, and DFT finished it. No distortion of lower symmetry was looked for, except any that an order of spins or orbitals brings, so the crystal may be unstable against one.", "The values with spin–orbit coupling rest on a further run, with no atom moved and the spins started along c. All the others leave it out.", "The hull is built from a list of measured and predicted phases of these elements, in the same method. Most of those were relaxed by a learned potential and then loosely by DFT, which in a few left the potential's cell as it was.", "In our tests the cohesive energies of 22 transition metals missed by 0.4 eV per atom on average, and a compound carries its elements' errors in proportion.", "The states at the Fermi level are averaged over about 0.1 eV.", "A label such as Co1 counts that element's sites, in the structure's order.", "The formation energy is relative to double hcp La, ferromagnetic fcc Co (lower in r²SCAN than its usual form) and grey Sn.", "Our list of phases has no other structure of this formula, so none was compared.", "r²SCAN puts the magnetic metals Cr, Fe and Co too low in energy beside many of their compounds, so one that has been made can seem unstable, most of all where that element is among its competing phases. In our tests, the formation energies of CoSb, Co₂P, Zr₂Co, HfCo₂, FeGe, FeSi and Cr₃Si lay about 0.1 to 0.2 eV per atom above measured ones, but those of Pt's alloys with Cr or Fe (CrPt₃, FePt, FePt₃ and Fe₃Pt) lay about as far below. r²SCAN puts grey tin, the reference for Sn, about 0.1 eV per atom too far below white tin, the metal (against the real difference in Mehl et al., arXiv:2010.07168). So a metal's formation energy can be about 0.1 eV too high for each Sn atom, as our fit to measured intermetallics also finds, with a wide scatter. That changes its energy above the hull only where elemental Sn is a competing phase.", "r²SCAN can give a metal moments that are too large, or that the real one lacks, and can choose the wrong order."], "values": {"formation_energy_eV_per_atom": 0.023, "energy_above_hull_meV_per_atom": 227, "cohesive_energy_eV_per_atom": 4.1, "band_gap_eV": 0.0, "states_at_fermi_level_per_eV_per_atom": 0.35, "unenhanced_sommerfeld_coefficient_mJ_per_K2_per_mol_of_atoms": 0.83, "density_g_per_cm3": 8.28, "volume_Å3_per_atom": 17.65, "magnetic_order": "ferromagnetic", "kind_of_order_is_decided_in_this_method": true, "net_moment_μB_per_formula_unit": 8.99, "formation_energy_with_spin_orbit_eV_per_atom": 0.023, "band_gap_with_spin_orbit_eV": 0.0, "states_at_fermi_level_with_spin_orbit_per_eV_per_atom": 0.35, "dimensions_of_bonding": 3, "is_polar": false, "nearest_neighbours_Å": {"Co–Co": 2.41, "Co–Sn": 2.55, "La–Sn": 3.19}, "neighbours": {"La": "6 Sn at 3.19 Å and 12 Co (6 at 3.48 and 6 at 3.66 Å)", "Co1": "2 Co at 2.41 Å (60° apart), 5 Sn (4 at 2.72 and 1 at 2.76 Å) and 2 La at 3.66 Å [4 more Co at 3.23 Å]", "Co2": "2 Co at 2.47 Å, 4 Sn (2 at 2.55 and 2 at 2.60 Å) and 2 La at 3.48 Å [4 more Co at 3.23 Å]", "Sn1": "9 Co (6 at 2.60 and 3 at 2.76 Å)", "Sn2": "6 Co (2 at 2.55 and 4 at 2.72 Å), 2 Sn at 3.14 Å and 2 La at 3.19 Å"}, "lowest_mixture_of_other_formulas": [{"formula": "Co", "share_of_atoms": 0.545}, {"formula": "La2Sn5", "space_group": "Cmmm", "share_of_atoms": 0.318, "formation_energy_eV_per_atom": -0.641, "structure_is_from": "the Materials Project"}, {"formula": "Sn", "share_of_atoms": 0.136}], "energy_above_that_mixture_meV_per_atom": 227}, "structure": {"cell": {"a": 7.189, "c": 4.337}, "sites": [["La", "1a", 0, 0, 0], ["Co", "3j", 0.5547, 0.4453, 0], ["Co", "3k", 0.2188, 0.7812, 0.5], ["Sn", "1c", "1/3", "2/3", 0], ["Sn", "3k", 0.8122, 0.1878, 0.5]], "relaxed_in": "r²SCAN", "before_relaxation": {"source": "a guess, made by putting other elements into a known structure and scaling its cell", "space_group": "P-6m2", "cell": {"a": 7.12, "c": 3.918}, "sites": [["La", "1a", 0, 0, 0], ["Co", "3j", 0.5341, 0.4659, 0], ["Co", "3k", 0.2068, 0.7932, 0.5], ["Sn", "1c", "1/3", "2/3", 0], ["Sn", "3k", 0.797, 0.203, 0.5]]}}, "run_times": {"relaxation_and_ground_state": ["The learned potential PET-OMat, first guess at the structure, which DFT may not use (11 atoms): 8 s on 4 vCPUs (Intel Xeon).", "r²SCAN single point, 10 runs (11 atoms): from 19 s (200 k-points, light settings) to 2.9 min (200 k-points, spin-polarised, light settings) on 4 vCPUs (Intel Xeon), summing to 9.6 min.", "r²SCAN single point, 9 runs (spin-polarised): from 24 s (22 atoms, 162 k-points, light settings) to 2.2 min (22 atoms, 288 k-points) on 16 vCPUs, summing to 7.8 min.", "r²SCAN relaxation, 4 runs (spin-polarised): from 18 s (11 atoms, 225 k-points, 7 steps) to 78 s (22 atoms, 288 k-points, 7 steps) on 16 vCPUs, summing to 4.0 min.", "r²SCAN single point, 2 runs (11 atoms, spin-polarised, light settings): 4.5 min (225 k-points) and 5.2 min (200 k-points) on 4 vCPUs (Intel Xeon).", "r²SCAN single point with band energies (11 atoms, 588 k-points, bands at 116 k-points, spin-polarised): 59 s on 16 vCPUs (Intel Xeon).", "r²SCAN single point with density of states (11 atoms, 112 k-points, 896-point k-mesh for the density of states, spin-polarised): 14 s on 16 vCPUs (AMD EPYC).", "r²SCAN+SOC single point with density of states (11 atoms, 112 k-points, 896-point k-mesh for the density of states): 85 s on 16 vCPUs (Intel Xeon).", "Together these used 5.1 vCPU-hours."]}}